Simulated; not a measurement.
{"material": "amorphous Hf₅₂Al₄₈ oxynitride with 20% N", "family": "amorphous high-κ oxides", "design": {"base": "Al", "second": "Hf", "second_percent": 52, "third": null, "third_percent": 0, "fourth": null, "fourth_percent": 0, "nitrogen": 20}, "nominal_atomic_percent": {"Al": 18.46, "Hf": 20.0, "N": 12.31, "O": 49.23}, "method": "One cell of this glass, which learned potentials quenched from the melt and DFT then relaxed. One cell's values scatter about the glass's. Springs kept the hot anions from pairing. So fast a quench leaves more disorder than a real glass has, and the composition may really crystallise or unmix. VASP then calculated the cells in r²SCAN+rVV10 at one k-point, without spin. A cell counts as relaxed if no force is over 0.15 eV/Å. A learned potential proposes how the ions follow a strain or a field, and directions in which it slides are pinned. That can leave one cell's modulus a fifth too high. The moduli are Voigt's averages, an upper bound. Neighbours are counted within 1.32 times the cation's usual distance to its three nearest anions, and their means are over the cations. The mean bond length averages each kind of bond's median. The formation energy is from the elements' crystals and molecules, whose runs had their own cutoff and k-meshes, with no correction. The electrons' responses are plain r²SCAN's. The spectrum is of independent electrons on a finer mesh, with the empty bands raised by HSE06's shift. Tauc's line is fitted where α is 30,000 to 200,000 per cm, and no gap is given where it ends well below the cells' lowest transitions. The index is at 633 nm, from ε∞ in a finite field, with that spectrum's dispersion.", "check_against_measurements": {"summary": "Against measurements on dense films and bulk glasses of oxides and oxynitrides, this method's mean error, and its root-mean-square error in a change, were: density 1% low and 5% (45 cases); Young's modulus 18% low and 21% (29 cases); index 1% high and 3% (34 cases); dielectric constant κ 3% low and 37% (76 cases); Tauc gap 13% low and 23% (31 cases, and 1 with no value). Over amorphous materials of all sorts, they were 1% high and 2% for 50 bond lengths, and 1% high and 13% for 53 coordination numbers. No formation energy or thermal conductivity was compared.", "properties": {"density": {"bar": "met", "least_change_taken_as_resolved": "12%"}, "Young's modulus": {"bar": "missed, with an error in a change of 21% (23% among films), against a bar of 11% and 64% for predicting no change", "least_change_taken_as_resolved": "26%"}, "refractive index": {"bar": "missed, with an error in a change of 4.1% among films, against a bar of 3.5% and 19% for predicting no change", "least_change_taken_as_resolved": "7%"}, "dielectric constant κ": {"bar": "missed, with an error in a change of 37% (45% among films), against a bar of 15% and 90% for predicting no change", "least_change_taken_as_resolved": "57%"}, "Tauc gap": {"bar": "missed, with an error in a change of 23%, against a bar of 9% and 39% for predicting no change", "least_change_taken_as_resolved": "26%"}, "mean bond length": {"bar": "missed, with an error in a change of 2.7% among films, against a bar of 2% and 22% for predicting no change", "least_change_taken_as_resolved": "4%"}, "mean coordination number": {"bar": "missed, with an error in a change of 13% (15% among films), against a bar of 10% and 69% for predicting no change", "least_change_taken_as_resolved": "17%"}}}, "atoms_in_the_cell": {"Al": 18, "Hf": 19, "N": 12, "O": 47}, "density_g_per_cm3": 7.07, "mean_coordination": 5.297, "mean_bond_length_angstrom": 1.997, "formation_energy_ev_per_atom": -3.035, "failures": ["It gave no elastic constants. They came out unstable, which this method's noise can cause."], "structure_from_the_learned_potential": {"cubic_cell_side_angstrom": 10.418, "positions_angstrom": {"Al": [[10.373, 3.624, 0.218], [3.85, 7.39, 10.181], [1.234, 8.812, 9.449], [6.712, 8.323, 0.586], [8.249, 2.967, 3.711], [4.101, 9.438, 2.089], [10.398, 1.175, 2.557], [9.39, 8.549, 7.614], [3.924, 5.812, 7.841], [2.35, 3.073, 8.585], [10.118, 1.007, 8.61], [8.321, 9.305, 2.51], [8.056, 2.345, 0.637], [6.758, 7.739, 3.89], [1.072, 9.005, 1.689], [4.438, 5.005, 1.822], [1.579, 5.868, 0.251], [3.814, 7.652, 5.8]], "Hf": [[2.891, 10.029, 7.389], [1.017, 5.779, 7.641], [8.809, 0.343, 5.309], [2.826, 0.766, 3.986], [5.306, 5.461, 4.695], [2.127, 3.858, 3.186], [5.86, 10.252, 5.202], [4.016, 2.669, 6.313], [0.834, 8.813, 4.518], [7.162, 0.375, 8.927], [6.176, 7.924, 7.756], [8.567, 5.589, 8.864], [7.152, 3.024, 6.562], [2.372, 1.362, 0.563], [9.3, 5.622, 4.763], [0.56, 2.588, 5.59], [7.426, 5.429, 1.498], [5.354, 3.394, 9.329], [5.312, 1.654, 1.912]], "N": [[1.75, 1.775, 2.466], [3.974, 4.011, 7.904], [7.074, 1.418, 5.299], [2.41, 9.206, 2.952], [9.587, 1.781, 4.06], [2.592, 2.732, 4.891], [4.872, 0.249, 3.359], [4.054, 0.416, 0.844], [5.604, 3.688, 5.489], [10.096, 9.69, 2.742], [7.489, 9.384, 4.168], [0.098, 5.155, 9.47]], "O": [[9.736, 2.2, 1.268], [7.627, 6.744, 10.348], [3.537, 5.263, 3.608], [2.736, 6.344, 6.548], [6.244, 9.053, 9.414], [9.764, 9.029, 5.972], [7.049, 9.778, 7.044], [5.988, 1.868, 7.92], [4.019, 0.66, 5.81], [1.061, 10.214, 8.204], [8.08, 7.342, 7.822], [8.469, 4.123, 0.268], [4.995, 6.754, 8.984], [2.533, 6.09, 9.088], [4.658, 8.917, 6.813], [1.158, 4.445, 1.346], [0.876, 2.338, 9.528], [5.146, 6.425, 6.538], [1.125, 7.632, 0.534], [9.643, 1.553, 6.905], [7.25, 2.452, 2.315], [5.015, 7.782, 4.391], [7.098, 4.309, 8.281], [1.12, 10.133, 0.318], [3.393, 2.93, 10.091], [4.934, 8.164, 1.087], [5.863, 5.606, 2.748], [1.271, 3.729, 7.243], [0.369, 7.705, 8.291], [3.312, 6.085, 0.956], [7.533, 9.869, 1.042], [8.629, 1.744, 9.415], [2.408, 8.753, 5.804], [5.729, 4.613, 0.509], [7.499, 7.588, 2.238], [9.039, 9.889, 8.711], [8.571, 3.75, 5.374], [9.607, 5.658, 6.821], [0.104, 7.041, 4.129], [1.169, 0.498, 5.175], [7.332, 6.367, 4.826], [8.561, 4.679, 3.014], [3.019, 8.741, 9.131], [2.954, 1.562, 7.832], [6.358, 1.862, 0.036], [4.118, 3.243, 2.235], [0.549, 4.306, 4.407]]}}, "structure_relaxed_by_dft": {"cubic_cell_side_angstrom": 10.405, "positions_angstrom": {"Al": [[10.355, 3.621, 0.209], [3.837, 7.381, 10.173], [1.228, 8.807, 9.429], [6.701, 8.306, 0.58], [8.211, 2.95, 3.736], [4.09, 9.424, 2.086], [10.392, 1.194, 2.546], [9.37, 8.538, 7.601], [3.92, 5.809, 7.836], [2.361, 3.076, 8.572], [10.103, 1.008, 8.597], [8.311, 9.296, 2.494], [8.043, 2.342, 0.629], [6.758, 7.723, 3.881], [1.06, 8.991, 1.681], [4.44, 5.017, 1.83], [1.569, 5.851, 0.251], [3.815, 7.653, 5.789]], "Hf": [[2.884, 10.023, 7.365], [1.018, 5.775, 7.627], [8.831, 0.332, 5.269], [2.813, 0.745, 3.991], [5.313, 5.454, 4.701], [2.129, 3.865, 3.19], [5.86, 10.234, 5.192], [4.02, 2.661, 6.297], [0.832, 8.786, 4.495], [7.146, 0.363, 8.929], [6.164, 7.912, 7.741], [8.556, 5.588, 8.852], [7.16, 3.002, 6.573], [2.362, 1.364, 0.545], [9.28, 5.604, 4.773], [0.548, 2.599, 5.587], [7.423, 5.425, 1.502], [5.356, 3.394, 9.316], [5.303, 1.658, 1.917]], "N": [[1.763, 1.774, 2.465], [3.98, 4.007, 7.883], [7.094, 1.422, 5.266], [2.399, 9.186, 2.936], [9.591, 1.801, 4.047], [2.579, 2.717, 4.881], [4.862, 0.247, 3.358], [4.046, 0.421, 0.848], [5.621, 3.673, 5.479], [10.083, 9.692, 2.751], [7.492, 9.372, 4.16], [0.094, 5.154, 9.466]], "O": [[9.723, 2.19, 1.248], [7.613, 6.743, 10.332], [3.545, 5.269, 3.618], [2.73, 6.364, 6.546], [6.229, 9.028, 9.406], [9.75, 8.992, 5.958], [7.028, 9.765, 7.045], [5.966, 1.862, 7.908], [4.01, 0.656, 5.791], [1.061, 10.21, 8.191], [8.068, 7.34, 7.814], [8.455, 4.119, 0.267], [4.985, 6.743, 8.981], [2.523, 6.059, 9.074], [4.643, 8.911, 6.819], [1.152, 4.431, 1.348], [0.875, 2.333, 9.497], [5.144, 6.419, 6.536], [1.121, 7.623, 0.523], [9.625, 1.546, 6.893], [7.237, 2.447, 2.31], [5.024, 7.792, 4.396], [7.082, 4.304, 8.277], [1.103, 10.128, 0.315], [3.393, 2.932, 10.077], [4.929, 8.151, 1.092], [5.864, 5.617, 2.752], [1.284, 3.732, 7.238], [0.365, 7.7, 8.276], [3.305, 6.073, 0.957], [7.521, 9.861, 1.024], [8.609, 1.751, 9.389], [2.419, 8.761, 5.757], [5.727, 4.605, 0.522], [7.502, 7.579, 2.233], [9.025, 9.874, 8.705], [8.59, 3.731, 5.398], [9.583, 5.643, 6.834], [0.102, 7.014, 4.12], [1.136, 0.484, 5.174], [7.322, 6.357, 4.834], [8.528, 4.661, 3.035], [3.011, 8.719, 9.117], [2.958, 1.563, 7.822], [6.347, 1.854, 0.034], [4.113, 3.25, 2.242], [0.55, 4.314, 4.41]]}}, "run_times": ["melt and quench on the learned potential PET-MAD-S 1.6 (with VASP's single points, to correct its pressure), 6 runs (96 to 99 atoms): 4,025 to 8,210 s each on 4 vCPUs (AMD EPYC, Intel Xeon).", "r²SCAN+rVV10 relaxation in VASP, 6 runs (96 to 99 atoms): 289 to 477 s each on 16 vCPUs (AMD EPYC, Intel Xeon).", "r²SCAN response to a field in VASP, 4 runs (96 to 99 atoms): 1,028 to 2,594 s each on 16 vCPUs (AMD EPYC).", "r²SCAN+rVV10 force constants in VASP, 4 runs (96 to 99 atoms): 517 to 1,571 s each on 16 vCPUs (AMD EPYC, Intel Xeon).", "r²SCAN+rVV10 elastic constants in VASP, 5 runs (96 to 99 atoms): 675 to 1,936 s each on 16 vCPUs (AMD EPYC, Intel Xeon).", "HSE06 levels in VASP, 4 runs (96 to 99 atoms): 140 to 217 s each on 16 vCPUs (AMD EPYC, Intel Xeon).", "r²SCAN optical spectrum in VASP, 4 runs (96 to 99 atoms): 424 to 944 s each on 16 vCPUs (AMD EPYC, Intel Xeon).", "r²SCAN+rVV10 elastic constants in VASP, with no result: 1,839 s on 16 vCPUs (AMD EPYC)."]}